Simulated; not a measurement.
{"defect": "a vacancy of O", "passivant": "H", "place": "0.9 Å into the amorphous Al₂O₃ from interface 1, amorphous ZrO₂ under amorphous Al₂O₃", "stack": "amorphous ZrO₂ on amorphous Al₂O₃", "series": ["the passivants of one O vacancy (at O201, a vacancy of O) in a stack of amorphous ZrO₂ on amorphous Al₂O₃, by the passivant", "H at the O vacancy of amorphous Al₂O₃ in a stack of amorphous ZrO₂ on amorphous Al₂O₃, by its depth at interface 1, amorphous ZrO₂ under amorphous Al₂O₃", "H, at the vacancy that O201 leaves in a stack of amorphous HfO₂ on amorphous Al₂O₃, and in stacks made from the same glass, by the share of Zr among Hf and Zr"], "model": "The clean cell has 250 atoms and is 11.0 × 11.0 Å in the plane. It repeats 12 Å of amorphous ZrO₂ and 11 Å of amorphous Al₂O₃, with no vacuum. The periodic stack has 12 Å of amorphous ZrO₂ and 11 Å of amorphous Al₂O₃, with two abrupt interfaces and no hydrogen. Both glasses were melted and quenched together, with walls to keep their cations from mixing, on the learned potential NEP89, and then annealed on the learned potential PET-MAD, while a restraint kept the layers from polarising along the normal. This one was chosen from 8 that r²SCAN relaxed, by their energies, gaps, built-in fields and odd coordinations. It was made with Hf, of which Zr then replaced all. r²SCAN aged it by keeping whichever of 294 local disturbances lowered it, and relaxed its atoms and its period at a fixed area. The glass rearranged a little on that replacement, with atoms moving by up to 1.3 Å. It is one model of many possible local structures.", "method": "Plane-wave PAW DFT in our DFT code, with waves that fade out about a cutoff of 510 eV and end at 561, the one k-point (¼, ¼, ¼) and 0.01 eV of Gaussian smearing. The meta-GGA r²SCAN and the screened hybrid HSE06 each relaxed all the atoms, at a fixed lattice. The learned potential PET-MAD, which knows no charge, relaxed 50 starts of the bare defect and 46 with the passivant, and proposed their forms. Rough neutral single points, and then the relaxed states' orbitals, suggested which charges could be stable with the Fermi level between about -0.2 and 5.4 eV on HSE06's scale below. No charge past ±4 was tried, nor past ±2 in a cell that differs from the clean one only by an O atom or an added H. r²SCAN relaxed the likeliest forms, and any that were built by rule, with the charge +2, +1, 0 or −1 when bare and +3, +1, 0 or −1 with the passivant. In each charge that the bare defect or the passivated one held, it also relaxed any new form among the lowest two that another learned potential found from those forms and 32 or more distortions. For the bare and the passivated defect that search had two rounds, whose starts and forms are counted together, repeats included. The second had more and other distortions, and handed up to twice as many forms to r²SCAN. HSE06 relaxed the lowest of them, and further starts. Each charge's lowest state was then solved again with a free spin and a search for lower electronic states. A charge counts only if it stays at the defect, and its periodic images are removed by this study's own solution of Komsa and Pasquarello's model for layered dielectrics. The single points are only of the charges that HSE06 holds. So small a cell can't show a shallow level. A layer's band edges are calculated apart, in the same functional on a k-mesh, and lined up by the potential at its inner atoms. They are the bulk material's, and lack a thin layer's confinement, though a monolayer's are those of the lone sheet. A crystal's have r²SCAN's shift from spin–orbit coupling, which nothing else has, and a glass's lie in the tails of its bands. No energy has vibrations or temperature.", "known_errors": "Against 10 measured activation energies of H₂'s reaction with dangling bonds and of the H's loss, with zero-point terms, HSE06 was 0.35 eV off on average (16% of their size). That missed our marks, but beat predicting no change between like cases. The others' mean misses were: HISS 0.36 eV (17%), r²SCAN 0.39 eV (18%). At the Si and Ge of a channel, its barriers counted from H₂ in the gas were on average 0.33 eV too low (21%), and its energies to free an H atom 0.48 eV too high (18%). Some of the measured barriers count from H₂ dissolved in the oxide, which could move that first error by 0.1 eV (6%) either way. Those are all in Si, SiGe, SiC or SiO₂, and no other material's, passivant's or step's energy was checked. r²SCAN's anharmonic X–H stretches were on average 2.6% from 12 measured ones, some of them on free surfaces. That failed our check, as it did no better between like cases than predicting no change. Against 10 measured levels of dangling bonds at Si and SiC under SiO₂, HSE06 was 0.58 eV off on average (28% of the gap). That failed our check, as it did no better between like cases than predicting no change. On Si its +1/0 levels were on average 0.31 eV too low (28%), and its 0/−1 levels 0.13 eV too high (12%). On SiC those of a C adatom over a second-layer C, which may not be the measured centre, were 2.01 eV too high (62%). Against 46 measured levels of main-group defects in bulk crystals, placed in the middle of such stacks' channels, HSE06 gave a value for 43, and was 0.13 eV off on average (7% of the gap). That missed our marks, but beat predicting no change between like cases. Against 24 measured levels of transition metals placed likewise, HSE06 was 0.18 eV off on average (13% of the gap). That passed our check. Against 9 measured levels in insulators, which are less surely assigned, HSE06 gave a value for 7, and was 0.54 eV off on average (8% of the insulator's calculated gap), mostly too low. That missed our marks, but beat predicting no change between like cases. Against 36 measured valence offsets at insulators, HSE06 was 0.73 eV off on average (36% of their size), mostly too low. That missed our marks, but beat predicting no change between like cases. HSE06's isotropic hyperfine couplings were a median of 22% from 9 measured ones. That missed our marks, but beat predicting no change between like cases. A 4×4 k-mesh moved r²SCAN's formation energies of seven defects by up to 0.03 eV (about 1%) in a stack on Si that is 12 Å wide, and a Si vacancy's by 0.18 eV (about 5%) in one of 11 Å. The search for forms had one round unless the method says two, and it can miss a lower one, above all in a glass. After one round, a harder search put some charge over 0.1 eV lower in r²SCAN in 18 of 70 random defects, by 0.55 eV on average (19% of those formation energies) and up to 1.3. After two, a third round did so in 8 of 50 others, by 0.47 eV on average (23% of those formation energies) and up to 1.0. A state with fewer than two unpaired electrons had our DFT code's light search for lower electronic states, and its standard one lowered none of 180 such states. In 139 defects, VASP's r²SCAN levels on the same structures differed by 0.02 eV on average (0.8% of the first layer's HSE06 gap). In 73 cases drawn at random, a wider search from another seed found a passivated form over 0.1 eV lower in r²SCAN for 21, by up to 3.44 eV (74% of its binding energy). In 69 cases, VASP's r²SCAN binding energy on the same structures differed by 0.03 eV on average (0.5%).", "notes": ["In HSE06's charge +3 the passivant has left the vacancy's neighbours, and bonds only to O243. That charge's energies and levels are those of the open vacancy with the passivant beside it.", "The lone interstitial: In HSE06's charge +1 it brings the new bonds O115–H251 and O119–Al146. In HSE06's charge −1 it brings the new bonds O115–Al168, Al139–H251 and Al146–H251.", "Bare: In HSE06 these atoms have left their sites in the clean stack, by up to 1.7 Å: in charge +2, +1 and 0, O208. The energies and levels of such a charge include that rearrangement.", "Bare: In HSE06's charge +2, +1 and 0 the stack has rebonded well beyond the defect, and an atom over 5 Å away has moved by over 1 Å. Its energy and levels include that rearrangement.", "Bare: No vacancy was annealed. An ionic glass can close up around an ionised one, so charge +2 may reach lower forms, which would raise its levels. In two bulk cells of amorphous IGZO, anneals gained 0.5 to 0.9 eV, though much of that may have been the glass's own ageing.", "With the passivant: In r²SCAN charge +3 lies 1.28 eV lower, by its relaxation alone, once the defect has moved to a site nearby, which isn't counted here.", "With the passivant: In r²SCAN charge +1 lies 0.20 eV lower, by its relaxation alone, once the defect has moved to a site nearby, which isn't counted here.", "With the passivant: In HSE06 these atoms have left their sites in the clean stack, by up to 1.7 Å: in charge +3, Al158 and O208. The energies and levels of such a charge include that rearrangement.", "With the passivant: In HSE06's charge +3 the stack has rebonded well beyond the defect, and an atom over 5 Å away has moved by over 1 Å. Its energy and levels include that rearrangement.", "With the passivant: A level within about 1 eV of an edge of amorphous Al₂O₃ may be that of a carrier which the glass traps by itself, beside the defect.", "With the passivant: In charge +3 it lies 2.4 Å into the amorphous Al₂O₃ from interface 1, amorphous ZrO₂ under amorphous Al₂O₃.", "Bare: In HSE06's charge +2 the atoms that have moved or rebonded reach nearly or right across the cell, so that form may need its own periodic images. "], "conventions": "Edges, levels and orbitals count from each functional's own valence edge of amorphous ZrO₂, where that layer comes nearest to the bare defect, though a lone interstitial inside that layer counts from the edge at its own place. A built-in field makes that edge vary with depth, which moves any energy that changes the charge. A binding energy is what it takes to remove the passivant, and a reaction energy is negative where passivation gives energy off. An energy at an edge or at mid-gap has the Fermi level there in amorphous ZrO₂, and each defect in its lowest held charge. Atoms keep their numbers in the clean stack, added ones follow those, and z runs across the layers. Each near atom is at its periodic image nearest the defect, so a bond may cross the cell's edge. An IAO charge is an atom's charge in our DFT code's intrinsic atomic orbitals.", "band_edges_eV": {"HSE06": {"amorphous ZrO₂": {"valence": 0.0, "conduction": 5.06}, "amorphous Al₂O₃": {"valence": -0.02, "conduction": 5.42}}, "HISS": {"amorphous ZrO₂": {"valence": 0.0, "conduction": 5.85}, "amorphous Al₂O₃": {"valence": -0.09, "conduction": 6.42}}, "TASK": {"amorphous ZrO₂": {"valence": 0.0, "conduction": 4.67}, "amorphous Al₂O₃": {"valence": 0.06, "conduction": 6.17}}, "r²SCAN": {"amorphous ZrO₂": {"valence": 0.0, "conduction": 3.99}, "amorphous Al₂O₃": {"valence": 0.07, "conduction": 4.44}}}, "binding_energy_eV": {"against a free H atom": {"with both in charge +1": {"HSE06": 3.57, "HISS": 3.74, "r²SCAN": 3.59}, "with both in charge 0": {"HSE06": 2.58, "HISS": 2.73, "r²SCAN": 2.75}, "at the valence edge": {"HSE06": 4.98, "HISS": 5.51, "r²SCAN": 4.24}, "at mid-gap": {"HSE06": 2.45, "HISS": 2.58}, "at the conduction edge": {"HSE06": 2.58, "HISS": 2.73, "r²SCAN": 2.75}}, "against interstitial H, as found at one place 4.7 Å into the amorphous Al₂O₃": {"at the valence edge, where HSE06 gives that the charge +1": {"HSE06": -0.3}, "at mid-gap, where HSE06 gives that the charge +1": {"HSE06": -0.3}, "at the conduction edge, where HSE06 gives that the charge −1": {"HSE06": -0.14, "r²SCAN": 0.31}}}, "effect on the gap of amorphous ZrO₂": {"bare, it has a deep level in the gap; with the passivant, it has a deep level in the gap, but in charge +3 the passivant has left the vacancy": ["HSE06", "HISS", "TASK", "r²SCAN"]}, "lowest_held_charges_as_the_Fermi_level_rises_through_that_gap": {"bare": {"HSE06": ["+2", "0"], "HISS": ["+2", "0"], "TASK": ["+2", "0"], "r²SCAN": ["+2", "0"]}, "passivated": {"HSE06": ["+3", "+1", "0"], "HISS": ["+3", "+1", "0"], "TASK": ["+3", "+1", "0"], "r²SCAN": ["+3", "+1", "0"]}}, "charge_transition_levels_eV": {"bare": {"+2/+1, which are never the lowest together in HSE06": {"HSE06": 4.55, "HISS": 5.26, "TASK": 3.59, "r²SCAN": 3.56}, "+2/0": {"HSE06": 4.11, "HISS": 4.79, "TASK": 3.56, "r²SCAN": 3.29}, "+1/0, which are never the lowest together in HSE06": {"HSE06": 3.66, "HISS": 4.31, "TASK": 3.53, "r²SCAN": 3.02}}, "passivated": {"+3/+1": {"HSE06": 2.98, "HISS": 3.52, "TASK": 2.15, "r²SCAN": 2.11}, "+1/0": {"HSE06": 4.66, "HISS": 5.32, "TASK": 4.33, "r²SCAN": 3.86}}}, "agreement_of_the_functionals": {"spread_of_the_binding_energy_at_mid-gap": "0.33 eV, or 13% of HSE06's binding energy", "all_give_the_reaction_with_the_elements_one_sign": false}, "bare_at_mid-gap_in_HSE06": [{"charge": "+2", "net_spin_moment_mu_B": 0, "atoms": [{"atom": "Al158", "bonds_angstrom": {"O66": 1.742, "O232": 1.75, "O238": 1.762, "O88": 1.797}, "bond_angles_degrees": [91.3, 99.4, 99.7, 104.3, 114.4, 146.6], "iao_charge": 1.27, "iao_charge_in_the_clean_stack": 1.28}, {"atom": "Al123", "bonds_angstrom": {"O221": 1.742, "O116": 1.758, "O188": 1.803, "O245": 1.83}, "bond_angles_degrees": [87.1, 90.7, 97.8, 104.7, 138.1, 149.4], "iao_charge": 1.35, "iao_charge_in_the_clean_stack": 1.26}, {"atom": "Zr17", "bonds_angstrom": {"O50": 1.959, "O210": 2.053, "O197": 2.075, "O93": 2.131, "O85": 2.15, "O81": 2.236}, "iao_charge": 1.63, "iao_charge_in_the_clean_stack": 1.7}, {"atom": "Zr8", "bonds_angstrom": {"O213": 1.983, "O41": 2.012, "O103": 2.033, "O82": 2.056, "O77": 2.117}, "iao_charge": 1.62, "iao_charge_in_the_clean_stack": 1.59}, {"atom": "O226", "bonds_angstrom": {"Zr15": 2.13, "Zr40": 2.159, "Zr2": 2.205}, "bond_angles_degrees": [91.1, 103.3, 147.8], "iao_charge": -0.82, "iao_charge_in_the_clean_stack": -0.79}, {"atom": "Zr27", "bonds_angstrom": {"O103": 1.998, "O53": 2.039, "O215": 2.052, "O110": 2.207, "O117": 2.234, "O93": 2.491, "O44": 2.605}, "iao_charge": 1.65, "iao_charge_in_the_clean_stack": 1.65}, {"atom": "O192", "bonds_angstrom": {"Zr39": 2.06, "Zr19": 2.084, "Zr23": 2.342}, "bond_angles_degrees": [102.0, 108.3, 141.7], "iao_charge": -0.81, "iao_charge_in_the_clean_stack": -0.81}, {"atom": "Zr39", "bonds_angstrom": {"O74": 2.002, "O197": 2.055, "O192": 2.06, "O94": 2.069, "O83": 2.203, "O178": 2.376}, "iao_charge": 1.63, "iao_charge_in_the_clean_stack": 1.63}], "distances_across_the_defect_angstrom": {"Al158–Zr17": 4.57, "Al123–Zr17": 4.83, "Al158–Al123": 4.91}, "new_bonds_angstrom": {"Zr2–O100": 2.23, "Zr9–O237": 2.38, "Zr22–O83": 2.76, "Zr22–O94": 2.27, "O88–Al158": 1.8, "O95–Al124": 1.87, "O115–Al126": 2.0, "O119–Al149": 1.93, "Al123–O245": 1.83, "Al158–O238": 1.76, "Al159–O224": 2.15, "Al168–O208": 1.86, "Al169–O208": 1.91}, "broken_bonds_angstrom": {"Zr8–O226": 2.98, "Zr27–O192": 3.26, "Zr39–O110": 3.05, "Zr40–O50": 4.05, "O88–Al124": 2.58, "O95–Al155": 2.71, "O100–Al123": 2.83, "Al130–O243": 2.83, "Al134–O238": 2.43, "Al156–O208": 3.13, "Al158–O245": 4.05, "Al159–O208": 3.72}, "largest_move_of_a_host_atom_angstrom": {"within 5 Å": 1.47, "beyond": 1.74}, "included_correction_for_periodic_images_eV": 0.22}], "passivated_in_HSE06": [{"charge": "+3", "net_spin_moment_mu_B": 0, "atoms": [{"atom": "H251", "bonds_angstrom": {"O243": 0.966}, "iao_charge": 0.42}, {"atom": "Zr8", "bonds_angstrom": {"O213": 1.979, "O41": 2.015, "O103": 2.04, "O82": 2.065, "O77": 2.107}, "iao_charge": 1.63, "iao_charge_in_the_clean_stack": 1.59}, {"atom": "O226", "bonds_angstrom": {"Zr15": 2.129, "Zr40": 2.175, "Zr2": 2.186}, "bond_angles_degrees": [91.6, 102.8, 147.4], "iao_charge": -0.82, "iao_charge_in_the_clean_stack": -0.79}, {"atom": "Zr27", "bonds_angstrom": {"O103": 1.999, "O53": 2.029, "O215": 2.044, "O110": 2.238, "O117": 2.252, "O93": 2.495, "O44": 2.595}, "iao_charge": 1.66, "iao_charge_in_the_clean_stack": 1.65}, {"atom": "O192", "bonds_angstrom": {"Zr39": 2.026, "Zr19": 2.097, "Zr23": 2.369}, "bond_angles_degrees": [101.5, 108.0, 141.2], "iao_charge": -0.8, "iao_charge_in_the_clean_stack": -0.81}, {"atom": "Zr36", "bonds_angstrom": {"O47": 2.039, "O89": 2.09, "O175": 2.096, "O51": 2.097, "O184": 2.134, "O75": 2.278}, "iao_charge": 1.63, "iao_charge_in_the_clean_stack": 1.62}, {"atom": "O237", "bonds_angstrom": {"Zr29": 2.044, "Zr14": 2.285, "Zr9": 2.341}, "bond_angles_degrees": [99.1, 101.7, 133.1], "iao_charge": -0.85, "iao_charge_in_the_clean_stack": -0.89}, {"atom": "Zr39", "bonds_angstrom": {"O74": 1.997, "O192": 2.026, "O94": 2.066, "O197": 2.084, "O83": 2.175, "O178": 2.506}, "iao_charge": 1.63, "iao_charge_in_the_clean_stack": 1.63}], "new_bonds_angstrom": {"Zr2–O100": 2.26, "Zr9–O237": 2.34, "Zr22–O83": 2.77, "Zr22–O94": 2.31, "O88–Al158": 1.79, "O95–Al124": 1.87, "O115–Al126": 2.0, "O119–Al149": 1.93, "Al123–O245": 1.83, "Al158–O238": 1.76, "Al159–O224": 2.18, "Al168–O208": 1.87, "Al169–O208": 1.9, "O243–H251": 0.97}, "broken_bonds_angstrom": {"Zr8–O226": 2.96, "Zr27–O192": 3.23, "Zr36–O237": 2.84, "Zr39–O110": 3.04, "Zr40–O50": 4.05, "O88–Al124": 2.52, "O95–Al155": 2.7, "O100–Al123": 2.84, "Al130–O243": 3.09, "Al134–O238": 2.38, "Al156–O208": 3.17, "Al158–O245": 4.06, "Al159–O208": 3.71}, "largest_move_of_a_host_atom_angstrom": {"within 5 Å": 1.48, "beyond": 1.76}, "included_correction_for_periodic_images_eV": 0.61, "near_atoms_angstrom": {"O50": [1.41, -0.14, -1.49], "H251": [-1.06, 1.04, 1.44], "O66": [-0.86, -1.64, -1.8], "O243": [-0.52, 1.64, 1.97], "Zr17": [1.02, 1.76, -1.71], "Al158": [-1.34, -0.81], "O197": [-0.66, 2.65, -0.82], "O188": [1.38, -1.53, 2.13], "O232": [-2.83, -1.14, 0.84], "O81": [1.59, 2.75, 0.25], "Al127": [-0.17, 3.12, 0.87], "Al123": [2.33, -2.2, 0.75], "O85": [-0.39, 1.05, -3.15], "O238": [-3.04, 0.07, -1.51], "O100": [3.33, 0.46, 0.67], "Zr15": [1.39, -2.01, -2.46], "O245": [0.97, -3.42, 0.53], "O221": [2.82, -2.08, -0.91], "Zr2": [3.67, -0.18, -1.47], "Zr29": [-2.08, 0.01, -3.38], "O178": [-2.01, 3.9, 0.89], "O44": [0.36, -3.84, -2.32], "O226": [3.04, -1.03, -3.38], "O93": [1.54, 2.94, -3.39], "Zr39": [-1.73, 4.26, -1.58], "O74": [-1.24, -4.98, -0.77], "O110": [1.21, 4.95, -1.24], "Zr23": [0.11, 2.35, -4.76], "O192": [-0.92, 4.0, -3.41], "O94": [-3.69, 3.89, -1.04], "O103": [2.75, -3.76, -3.3], "O47": [0.43, 0.51, -5.71], "Zr40": [2.31, -0.65, -5.4], "O237": [-2.6, 0.01, -5.36], "O117": [3.6, 4.92, -1.77], "Zr27": [2.0, 5.39, -3.29], "O83": [-2.83, -5.34, -2.83], "Zr14": [-3.17, -2.19, -5.58], "O82": [5.38, -3.68, -1.98], "Zr8": [4.67, -3.44, -3.91], "Zr9": [-3.81, 2.01, -5.54], "O51": [-1.34, -2.23, -6.54], "O53": [3.41, 4.4, -4.35], "O89": [1.11, -1.7, -6.91], "Zr19": [-2.15, 4.97, -4.81], "Zr36": [-0.52, -0.43, -7.25], "O215": [1.05, -5.24, -5.06], "O213": [-5.16, -2.23, -4.95], "O175": [-0.78, 1.43, -8.19], "O77": [4.35, -4.28, -5.81], "O41": [-5.4, -5.23, -3.89], "O75": [-2.26, -0.63, -8.69], "O184": [0.51, -0.52, -9.11]}}, {"charge": "+1", "net_spin_moment_mu_B": 0, "atoms": [{"atom": "H251", "bonds_angstrom": {"Al158": 1.65}, "iao_charge": -0.28}, {"atom": "Zr40", "bonds_angstrom": {"O90": 1.979, "O104": 2.048, "O47": 2.162, "O179": 2.167, "O89": 2.173, "O226": 2.359, "O111": 2.787}, "iao_charge": 1.63, "iao_charge_in_the_clean_stack": 1.64}, {"atom": "O50", "bonds_angstrom": {"Zr17": 2.003, "Zr15": 2.082, "Zr2": 2.238}, "bond_angles_degrees": [92.4, 105.3, 156.1], "iao_charge": -0.76, "iao_charge_in_the_clean_stack": -0.82}], "new_bonds_angstrom": {"Al158–H251": 1.65}, "broken_bonds_angstrom": {"Zr40–O50": 3.33}, "largest_move_of_a_host_atom_angstrom": {"within 5 Å": 0.49}, "included_correction_for_periodic_images_eV": 0.05}, {"charge": "0", "net_spin_moment_mu_B": 1, "atoms": [{"atom": "H251", "bonds_angstrom": {"Al158": 1.666, "Zr17": 2.446}, "bond_angles_degrees": [130.9], "iao_charge": -0.28}, {"atom": "Zr17", "bonds_angstrom": {"O50": 2.067, "O197": 2.107, "O210": 2.148, "O85": 2.22, "O93": 2.254, "O81": 2.416, "H251": 2.446}, "iao_charge": 1.43, "iao_charge_in_the_clean_stack": 1.7}, {"atom": "Zr40", "bonds_angstrom": {"O90": 2.003, "O104": 2.049, "O47": 2.155, "O179": 2.165, "O89": 2.198, "O226": 2.308}, "iao_charge": 1.63, "iao_charge_in_the_clean_stack": 1.64}, {"atom": "O50", "bonds_angstrom": {"Zr17": 2.067, "Zr15": 2.071, "Zr2": 2.182}, "bond_angles_degrees": [92.6, 99.5, 146.4], "iao_charge": -0.76, "iao_charge_in_the_clean_stack": -0.82}], "new_bonds_angstrom": {"Zr17–H251": 2.45, "Al158–H251": 1.67}, "broken_bonds_angstrom": {"Zr40–O50": 3.05}, "largest_move_of_a_host_atom_angstrom": {"within 5 Å": 0.37, "beyond": 0.2}, "hirshfeld_spins": {"Zr17": 0.45, "Zr2": 0.2}, "hyperfine_couplings_MHz": [{"atom": "Zr17", "isotope": "Zr-91", "isotropic": 55.3, "principal_values": [30.7, 54.1, 81.2]}, {"atom": "Zr2", "isotope": "Zr-91", "isotropic": 32.0, "principal_values": [23.3, 30.0, 42.8]}, {"atom": "O100", "isotope": "O-17", "isotropic": -29.8, "principal_values": [-35.2, -27.2, -27.0]}, {"atom": "H251", "isotope": "H-1", "isotropic": -9.7, "principal_values": [-14.6, -11.2, -3.3]}], "localised_orbitals": [{"eV": 4.07, "spin": "up", "filling": 1.0, "share_on_the_near_atoms": 0.6, "largest_shares": {"Zr17": 0.38, "Zr2": 0.16, "O210": 0.06}}], "included_correction_for_periodic_images_eV": 0.0}], "hydrogen's_vibrations_in_r²SCAN": {"charge": "+3", "stretches_with_only_that_bond's_atoms_moving_per_cm": [{"bond": "O243–H251", "length_angstrom": 0.969, "with_H": {"harmonic": 3711, "anharmonic_fundamental": 3542}, "with_D": {"harmonic": 2702, "anharmonic_fundamental": 2611}}], "harmonic_modes_of_its_H_with_all_other_atoms_held_per_cm": [374, 1050, 3606], "their_zero_point_energy_eV": {"H": 0.312, "D": 0.221}}, "higher_forms_with_the_passivant": {"charge +3": {"HSE06": [{"eV_higher": 0.14, "net_spin_moment_mu_B": 0, "new_bonds_angstrom": {"Zr2–O100": 2.19, "Zr9–O237": 2.3, "Zr22–O83": 2.77, "Zr22–O94": 2.27, "O50–H251": 0.96, "O88–Al158": 1.79, "O95–Al124": 1.86, "O115–Al126": 1.99, "O119–Al149": 1.92, "Al123–O245": 1.81, "Al158–O238": 1.76, "Al159–O224": 2.04, "Al168–O208": 1.87, "Al169–O208": 1.92}, "broken_bonds_angstrom": {"Zr8–O226": 3.35, "Zr27–O192": 3.3, "Zr28–O90": 2.99, "Zr36–O237": 2.87, "Zr39–O110": 3.06, "Zr40–O50": 4.36, "O86–Al161": 2.59, "O88–Al124": 2.66, "O95–Al155": 2.65, "O100–Al123": 2.97, "Al130–O243": 2.92, "Al134–O238": 2.49, "Al156–O208": 3.12, "Al158–O245": 4.06, "Al159–O208": 3.74}}], "r²SCAN": [{"eV_higher": 0.16, "net_spin_moment_mu_B": 0, "new_bonds_angstrom": {"Zr2–O100": 2.2, "Zr9–O237": 2.42, "Zr22–O83": 2.66, "Zr22–O94": 2.27, "O50–H251": 0.97, "O88–Al158": 1.8, "O95–Al124": 1.86, "O115–Al126": 2.0, "O119–Al149": 1.92, "Al123–O245": 1.81, "Al158–O238": 1.76, "Al159–O224": 2.03, "Al168–O208": 1.87, "Al169–O208": 1.93}, "broken_bonds_angstrom": {"Zr8–O226": 3.34, "Zr27–O192": 3.25, "Zr28–O90": 2.93, "Zr39–O110": 3.07, "Zr40–O50": 4.36, "O88–Al124": 2.62, "O95–Al155": 2.62, "O100–Al123": 2.97, "Al130–O243": 2.95, "Al134–O238": 2.56, "Al156–O208": 3.11, "Al158–O245": 4.06, "Al159–O208": 3.74}}, {"eV_higher": 0.33, "net_spin_moment_mu_B": 0, "new_bonds_angstrom": {"Zr2–O100": 2.73, "Zr9–O237": 2.47, "Zr22–O83": 2.63, "Zr22–O94": 2.31, "O88–Al158": 1.81, "O95–Al124": 1.86, "O100–H251": 0.97, "O115–Al126": 1.97, "O119–Al149": 1.92, "Al123–O245": 1.81, "Al158–O238": 1.76, "Al159–O224": 2.03, "Al168–O208": 1.87, "Al169–O208": 1.92}, "broken_bonds_angstrom": {"Zr27–O192": 3.12, "Zr39–O110": 3.05, "Zr40–O50": 3.99, "O88–Al124": 2.58, "O95–Al155": 2.68, "O96–Al146": 2.59, "O100–Al123": 2.88, "Al130–O243": 3.05, "Al134–O238": 2.47, "Al156–O208": 3.15, "Al158–O245": 4.05, "Al159–O208": 3.75}}, {"eV_higher": 0.45, "net_spin_moment_mu_B": 0, "new_bonds_angstrom": {"Zr2–O100": 2.27, "Zr22–O83": 2.62, "Zr22–O94": 2.3, "O88–Al158": 1.81, "O95–Al124": 1.88, "O115–Al126": 2.0, "O119–Al149": 1.87, "Al123–O245": 1.8, "Al158–O238": 1.75, "Al159–O224": 1.84, "Al168–O208": 1.87, "Al169–O208": 1.92, "O188–H251": 0.97}, "broken_bonds_angstrom": {"Zr8–O226": 2.98, "Zr27–O192": 3.2, "Zr39–O110": 3.05, "Zr40–O50": 4.13, "O88–Al124": 2.46, "O95–Al155": 2.57, "O100–Al123": 2.89, "Al128–O241": 2.48, "Al130–O243": 3.16, "Al134–O238": 2.44, "Al137–O224": 2.69, "Al156–O208": 3.11, "Al158–O245": 4.04, "Al159–O208": 3.73}}, {"eV_higher": 0.6, "net_spin_moment_mu_B": 0, "new_bonds_angstrom": {"Zr22–O53": 2.49, "Zr40–O111": 2.58, "O88–Al158": 1.89, "Al158–O238": 1.89, "O245–H251": 0.97}, "broken_bonds_angstrom": {"Zr40–O50": 3.75, "O88–Al124": 2.34, "Al159–O245": 2.87}}]}, "charge +1": {"r²SCAN": [{"eV_higher": 0.46, "net_spin_moment_mu_B": 0, "new_bonds_angstrom": {"Zr15–O245": 2.23, "Al123–O245": 1.94, "Al158–O238": 1.85, "Al158–H251": 1.61}, "broken_bonds_angstrom": {"Zr40–O50": 3.55, "Al158–O245": 3.06, "Al159–O245": 2.54}}, {"eV_higher": 0.55, "net_spin_moment_mu_B": 0, "new_bonds_angstrom": {"Zr2–O100": 2.19, "Zr15–O245": 2.58, "Zr17–H251": 2.35, "Al123–O208": 1.93, "Al123–O245": 1.96, "Al158–H251": 1.62}, "broken_bonds_angstrom": {"Zr40–O50": 3.57, "O100–Al123": 3.02, "Al148–O208": 2.67, "Al159–O245": 2.85}}, {"eV_higher": 0.89, "net_spin_moment_mu_B": 0, "new_bonds_angstrom": {"Zr17–H251": 2.14, "O88–Al158": 1.99, "Al123–H251": 1.94}}, {"eV_higher": 2.34, "net_spin_moment_mu_B": 0, "new_bonds_angstrom": {"Zr2–O100": 2.21, "Zr12–O117": 2.82, "Zr22–O83": 2.74, "Zr22–O94": 2.34, "O95–Al124": 2.22, "O115–Al126": 2.02, "O119–Al149": 1.88, "Al123–O245": 1.79, "Al158–O238": 1.97, "Al159–O224": 1.84, "Al168–O208": 1.85, "Al169–O208": 1.91, "O188–H251": 1.02}, "broken_bonds_angstrom": {"Zr27–O192": 3.02, "Zr39–O110": 2.98, "Zr40–O50": 3.66, "O100–Al123": 2.76, "Al128–O241": 2.47, "Al137–O224": 2.69, "Al156–O208": 3.07, "Al158–O245": 3.9, "Al159–O208": 3.62}}, {"eV_higher": 2.65, "net_spin_moment_mu_B": 0, "new_bonds_angstrom": {"Zr2–O100": 2.11, "Zr12–O117": 2.8, "Zr22–O83": 2.82, "Zr22–O94": 2.38, "Zr40–O111": 2.65, "O50–H251": 0.97, "O115–Al126": 2.04, "O119–Al149": 1.95, "Al123–O245": 1.81, "Al158–O238": 1.96, "Al159–O224": 2.14, "Al168–O208": 1.85, "Al169–O208": 1.91}, "broken_bonds_angstrom": {"Zr2–O226": 3.11, "Zr15–O66": 2.95, "Zr27–O192": 2.89, "Zr39–O110": 2.94, "Zr40–O50": 3.26, "O100–Al123": 2.66, "Al156–O208": 3.1, "Al158–O245": 3.95, "Al159–O208": 3.61}}]}}, "charges_tried_and_not_held_with_the_passivant": {"HSE06": {"−1": "an electron lay in the stack's own empty states, wholly or in part"}, "r²SCAN": {"−1": "an electron lay in the stack's own empty states, wholly or in part"}}, "run_times": ["r²SCAN relaxation in our DFT code, 58 runs (249 to 251 atoms): 46 to 958 s each on 16 vCPUs (AMD EPYC, Intel Xeon).", "search of the defect's forms with the learned potential PET-MAD, 6 runs (249 to 251 atoms): 223 to 639 s each on 16 vCPUs (AMD EPYC, Intel Xeon).", "r²SCAN single point with a search for lower states in our DFT code, 10 runs (249 to 251 atoms): 138 to 806 s each on 16 vCPUs (AMD EPYC, Intel Xeon, Intel Xeon 6975P-C).", "r²SCAN rough single points on the proposed forms in our DFT code, 12 runs (249 to 251 atoms): 52 to 220 s each on 16 vCPUs (AMD EPYC, AMD EPYC 9755, Intel Xeon, Intel Xeon 6975P-C, Intel Xeon Platinum 8488C).", "relaxations with a learned potential, and not DFT, 19 runs (249 to 251 atoms): 6 to 22 s each on one shared H100.", "HSE06 relaxation in our DFT code, 7 runs (250 to 251 atoms): 357 to 1,965 s each on 16 vCPUs (AMD EPYC, Intel Xeon).", "HSE06 single point with a search for lower states in our DFT code (250 atoms): 613 s on 32 vCPUs (AMD EPYC).", "HSE06 relaxation in our DFT code, 8 runs (249 to 250 atoms): 20 to 41 s each on one H100.", "HSE06 single point with a search for lower states in our DFT code, 10 runs (249 to 251 atoms): 35 to 74 s each on one H100.", "HISS single point with a search for lower states in our DFT code, 6 runs (249 to 250 atoms): 54 to 71 s each on one H100.", "HISS single point with a search for lower states in our DFT code (250 atoms): 638 s on 32 vCPUs (AMD EPYC).", "TASK single point with a search for lower states in our DFT code, 6 runs (249 to 250 atoms): 14 to 22 s each on one H100.", "TASK single point with a search for lower states in our DFT code (250 atoms): 159 s on 16 vCPUs (AMD EPYC).", "r²SCAN relaxation in our DFT code, 26 runs (250 atoms): 11 to 33 s each on one H100.", "r²SCAN single point with a search for lower states in our DFT code, 7 runs (250 to 251 atoms): 13 to 15 s each on one H100.", "r²SCAN displacements of hydrogen in our DFT code (250 atoms): 499 s on 16 vCPUs (Intel Xeon 6975P-C)."]}